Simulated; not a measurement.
{"formula": "La4AsTe3", "space_group": "Cmmm", "property": "relaxed structure and formation energy", "method": {"name": "r²SCAN+rVV10", "program": "dft", "known_error": "On compounds with a large volume per atom in our tests, it missed measured formation enthalpies by 0.06 eV per atom and volumes by 1.7% on average. Its competing phases and elements may have used one too. Put on one zero, their energies agreed within 0.13 meV per atom in nine of ten, but about one magnetic run in fifty ended in another state."}, "notes": ["A learned potential took the relaxation's first steps, and DFT finished it. No distortion of lower symmetry was looked for, except any that an order of spins or orbitals brings, so the crystal may be unstable against one.", "The values with spin–orbit coupling rest on a further run, with no atom moved. All the others leave it out.", "The hull is built from a list of measured and predicted phases of these elements, in the same method. Most of those were relaxed by a learned potential and then loosely by DFT, which in a few left the potential's cell as it was.", "The states at the Fermi level are averaged over about 0.1 eV.", "A label such as La1 counts that element's sites, in the structure's order.", "The formation energy is relative to double hcp La, grey As and trigonal Te.", "Our list of phases has no other structure of this formula, so none was compared."], "values": {"formation_energy_eV_per_atom": -1.874, "energy_above_hull_meV_per_atom": 3, "cohesive_energy_eV_per_atom": 5.31, "band_gap_eV": 0.0, "states_at_fermi_level_per_eV_per_atom": 0.51, "unenhanced_sommerfeld_coefficient_mJ_per_K2_per_mol_of_atoms": 1.2, "density_g_per_cm3": 6.43, "volume_Å3_per_atom": 32.69, "magnetic_order": "none", "formation_energy_with_spin_orbit_eV_per_atom": -1.869, "band_gap_with_spin_orbit_eV": 0.0, "states_at_fermi_level_with_spin_orbit_per_eV_per_atom": 0.51, "dimensions_of_bonding": 3, "is_polar": false, "nearest_neighbours_Å": {"La–As": 3.04, "La–Te": 3.2}, "neighbours": {"La1": "2 As at 3.06 Å and 4 Te (2 at 3.20 and 2 at 3.34 Å) [LaAs₂Te₄ octahedron, angles 85 to 94°]", "La2": "1 As at 3.04 Å and 5 Te (4 at 3.20 and 1 at 3.36 Å) [LaAsTe₅ octahedron]", "As": "6 La (2 at 3.04 and 4 at 3.06 Å)", "Te1": "6 La (4 at 3.34 and 2 at 3.36 Å)", "Te2": "6 La at 3.20 Å"}, "lowest_mixture_of_other_formulas": [{"formula": "La3AsTe2", "space_group": "C2/m", "share_of_atoms": 0.5, "formation_energy_eV_per_atom": -1.887, "structure_is_from": "Alexandria"}, {"formula": "La6AsTe5", "space_group": "C2/m", "share_of_atoms": 0.5, "formation_energy_eV_per_atom": -1.866, "structure_is_from": "Alexandria"}], "energy_above_that_mixture_meV_per_atom": 3}, "structure": {"cell": {"a": 9.102, "b": 12.792, "c": 4.493}, "sites": [["La", "4g", 0.2717, 0, 0], ["La", "4j", 0, 0.2624, 0.5], ["As", "2c", 0.5, 0, 0.5], ["Te", "2d", 0, 0, 0.5], ["Te", "4e", 0.25, 0.25, 0]], "relaxed_in": "r²SCAN+rVV10", "before_relaxation": {"source": "a calculated one from the Alexandria database", "space_group": "Cmmm", "cell": {"a": 9.142, "b": 12.824, "c": 4.497}, "sites": [["La", "4g", 0.2716, 0, 0], ["La", "4j", 0, 0.2623, 0.5], ["As", "2c", 0.5, 0, 0.5], ["Te", "2d", 0, 0, 0.5], ["Te", "4e", 0.25, 0.25, 0]]}}, "notes_on_the_results": {"notes": ["Through its 2 As and 4 Te, La1 shares edges with 12 La, and corners with 6 La (La–As/Te–La 180°). Through its 1 As and 5 Te, La2 shares edges with 12 La, and corners with 6 La (La–As/Te–La 180°).", "The relaxed crystal is itself among the listed phases, one from Alexandria.", "No lower state came from starting with parallel spins."]}, "run_times": {"relaxation_and_ground_state": ["The learned potential PET-MAD, first guess at the structure, which DFT may not use (8 atoms): 13 s on 4 vCPUs (AMD EPYC).", "r²SCAN+rVV10 single point, 4 runs (8 atoms): from 13 s (120 k-points, light settings) to 20 s (120 k-points, spin-polarised, light settings) on 4 vCPUs (AMD EPYC), summing to 66 s.", "r²SCAN+rVV10 single point (8 atoms, 336 k-points): 10 s on 16 vCPUs (AMD EPYC).", "r²SCAN+rVV10 relaxation, 2 runs (8 atoms, 4 steps): 11 s (144 k-points) and 14 s (336 k-points) on 16 vCPUs (AMD EPYC).", "r²SCAN+rVV10 single point with band energies (8 atoms, 180 k-points, bands at 166 k-points): 23 s on 16 vCPUs (AMD EPYC).", "r²SCAN+rVV10 single point with density of states (8 atoms, 105 k-points, 840-point k-mesh for the density of states): 11 s on 16 vCPUs (AMD EPYC).", "r²SCAN+rVV10+SOC single point with density of states (8 atoms, 105 k-points, 840-point k-mesh for the density of states): 79 s on 16 vCPUs (AMD EPYC).", "Together these used 45 vCPU-minutes."]}}